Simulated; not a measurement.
{"formula": "Mn2(CO3)3", "space_group": "P-1", "property": "altermagnetism and spin splitting", "method": {"name": "r²SCAN+U (U = 1.7 eV on Mn)", "program": "dft", "known_error": "Its classing of a given order agreed with a second analysis for all 137 antiferromagnets in our tests, so it is as sure as the calculated order and structure."}, "notes": ["The remaining notes are on the crystal's structure and ground state.", "In our tests on oxides, the gap in r²SCAN with a U missed measured ones by 0.5 eV on average, and was about as often too wide as too narrow.", "r²SCAN+U can choose the wrong magnetic order, or give one to a crystal that really has none."], "values": {"is_altermagnet": false, "largest_spin_moment_within_a_sphere_μB": 3.38}, "structure": {"cell": {"a": 7.262, "b": 7.89, "c": 7.868, "alpha": 60.18, "beta": 84.7, "gamma": 89.64}, "sites": [["Mn", "2i", 0.0392, 0.174, 0.1612], ["Mn", "2i", 0.4603, 0.1697, 0.1677], ["C", "2i", 0.2403, 0.0774, 0.8731], ["C", "2i", 0.2539, 0.5388, 0.0861], ["C", "2i", 0.2559, 0.868, 0.5437], ["O", "2i", 0.0891, 0.8132, 0.6279], ["O", "2i", 0.0932, 0.0511, 0.812], ["O", "2i", 0.1048, 0.6225, 0.0562], ["O", "2i", 0.2333, 0.1621, 0.9791], ["O", "2i", 0.2515, 0.3482, 0.1579], ["O", "2i", 0.2648, 0.9859, 0.3538], ["O", "2i", 0.3979, 0.8079, 0.6302], ["O", "2i", 0.4009, 0.0396, 0.8267], ["O", "2i", 0.4129, 0.6215, 0.0623]], "relaxed_in": "r²SCAN+U (U = 1.7 eV on Mn)", "starting_structure": "a calculated one from the Alexandria database"}, "ground_state": {"method": "r²SCAN+U", "program": "dft", "energy_above_hull_meV_per_atom": 62, "magnetic_order": "antiferromagnetic"}, "notes_on_the_results": {"notes": ["In the calculated order, spins are parallel out to 3.06 Å, and opposed in all of the Mn1–Mn2 pairs at 4.20 Å and in none of the Mn1–Mn1 pairs at 4.52 Å. An element's sites are numbered as they come in the structure. The real crystal's pattern can be another.", "It isn't an altermagnet, since a translation takes one spin's atoms to the other's, which makes the two spins' bands the same at every k-point. None of the orders that were searched is one."]}}